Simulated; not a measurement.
{"formula": "SrAg2VS4", "space_group": "I222", "property": "magnetic ground state among collinear orders", "method": {"name": "r²SCAN", "program": "dft", "known_error": "On metals of V to Ni other than oxides and halides in our tests, it told rightly whether a magnet has a net moment or is an antiferromagnet in 82 of 96, made strong magnets' net moments 14% too large on average, and gave moments to 13 of 22 that have no magnetic order. Its competing phases and elements may have used any of our builds. Put on one zero, their energies agreed within 0.13 meV per atom in nine of ten, but about one magnetic run in fifty ended in another state."}, "notes": ["The moments are spins alone, and a site's is that within a sphere whose radius is about 0.4 of its atom's shortest bond.", "The polarisation is averaged over about 0.1 eV.", "Moments that are too large can reverse the polarisation's sign, as they do in iron.", "In our tests r²SCAN made most magnetic metals' net moments too large, a few by over half. A weak moment can be several times too large, and even a large one may not be real.", "Without a U, r²SCAN can turn an insulating sulfide or selenide with moments into a metal, as r²SCAN did GaV₄S₈ in our tests, though most such metals had no gap in HSE06 either."], "caution": "Some of these results are doubtful; see the notes after them.", "values": {"magnetic_order": "ferromagnetic", "kind_of_order_is_decided_in_this_method": true, "net_moment_μB_per_formula_unit": 1.05, "magnetisation_T": 0.069, "site_moments_μB": {"V": 1.06, "S": -0.04}, "spin_polarisation_at_fermi_level_percent": 89, "list_of_orders_from_another_structure_or_filling": [{"order": "parallel spins", "energy_meV_per_magnetic_atom": 0}, {"order": "spins opposed in 1/4 of the V–V pairs at 6.15 Å and 1/4 at 6.82 Å", "energy_meV_per_magnetic_atom": 17.0}, {"order": "spins opposed in half of the V–V pairs at 6.15 Å and all at 6.82 Å", "energy_meV_per_magnetic_atom": 23}, {"order": "spins opposed in half of the V–V pairs at 6.15 Å and half at 6.82 Å", "energy_meV_per_magnetic_atom": 26}, {"order": "spins opposed in all of the V–V pairs at 6.15 Å and none at 6.82 Å", "energy_meV_per_magnetic_atom": 43}]}, "structure": {"cell": {"a": 6.669, "b": 6.941, "c": 7.666}, "sites": [["Ag", "4i", 0, 0, 0.3054], ["Sr", "2b", 0.5, 0, 0], ["V", "2d", 0, 0.5, 0], ["S", "8k", 0.1875, 0.3057, 0.8346]], "relaxed_in": "r²SCAN", "starting_structure": "a calculated one from the Alexandria database"}, "ground_state": {"method": "r²SCAN", "program": "dft", "energy_above_hull_meV_per_atom": 50}, "notes_on_the_results": {"notes": ["By their coarse meshes of k-points, the list's energies can be several meV off.", "The runs in the list of orders had another structure, spin state or filling of the orbitals than the ground state, so their energies don't measure the coupling of its spins.", "The crystal's relaxation began in space group I-42m with 8 atoms in the primitive cell, and didn't keep that symmetry.", "This is the lowest state found from eight collinear starts. The list's distances and energies, per V, are from rougher runs with fewer k-points, on the structure to which parallel spins first relaxed. With the two compared states relaxed and with the full k-points, the best other state lies 6.2 meV per V higher. The best other state turns over less often than the simplest orders do, as with two layers up and two down, or unevenly, as with one spin in four. Against parallel spins, the lowest of the simplest lies at +26 meV per V in the rougher runs. The list leaves out the state without moments, which lies at +385.", "Parallel spins gain 30 meV per V on leaving the crystal's symmetry, under which the electrons share a degenerate level's orbitals equally. That comes from filling some of those orbitals rather than others, together with the distortion, and mostly from the filling if the atoms hardly move.", "The ground state's Fermi level lies about 0.5 eV below a gap of about 0.4 eV, with 1 hole between them for every 8 atoms."]}}